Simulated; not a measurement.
{"formula": "CaLa2MgNi", "space_group": "P4/mmm", "property": "electric field gradients and quadrupole couplings", "method": {"name": "r²SCAN", "program": "our DFT code", "known_error": "In our tests on 74 crystals, 83 quadrupole couplings of various elements lay typically 10% from the measured ones, and within 25% four times in five, though small ones can be far off."}, "notes": ["The gradients are for atoms at rest. Vzz is the tensor's principal value of largest size. A coupling is the size of eQVzz/h, for the isotope's tabulated quadrupole moment Q (Stone, IAEA, INDC(NDS)-0833, 2021).", "The gradient at Ni is less sure than the known error says. In our repeats of gradients over 0.3 × 10²¹ V/m² that passed our other checks, our DFT code's and VASP's sizes differed by over a quarter at 17 of 48 sites of Ni and 12 of 44 of Ir, against 4% of all others."], "caution": "Some of these results are doubtful; see the notes after them.", "values": {"sites": {"Ca": {"Vzz_1e21_V_per_m2": -0.56, "asymmetry": 0.0, "isotope": "43Ca", "quadrupole_coupling_size_MHz": 0.553, "highest_NQR_line_MHz": 0.119}, "La": {"Vzz_1e21_V_per_m2": 3.79, "asymmetry": 0.08, "Vzz_axis": "at right angles to c", "isotope": "139La", "quadrupole_coupling_size_MHz": 18.9, "highest_NQR_line_MHz": 4.04}, "Mg": {"Vzz_1e21_V_per_m2": -2.9, "asymmetry": 0.0, "isotope": "25Mg", "quadrupole_coupling_size_MHz": 14.0, "highest_NQR_line_MHz": 4.19}, "Ni": {"Vzz_1e21_V_per_m2": -12.4, "asymmetry": 0.0, "isotope": "61Ni", "quadrupole_coupling_size_MHz": 48.6, "highest_NQR_line_MHz": 24.3}}}, "structure": {"cell": {"a": 5.463, "c": 5.263}, "sites": [["Ca", "1a", 0, 0, 0], ["La", "2e", 0, 0.5, 0.5], ["Mg", "1c", 0.5, 0.5, 0], ["Ni", "1d", 0.5, 0.5, 0.5]], "relaxed_in": "r²SCAN", "starting_structure": "a calculated one from the Alexandria database"}, "ground_state": {"method": "r²SCAN", "program": "our DFT code", "energy_above_hull_meV_per_atom": 99, "magnetic_order": "none"}, "notes_on_the_results": {"notes": ["Among the atoms of La, Vzz lies along 2 different directions.", "At Ca, Mg and Ni, a coarser mesh of k-points may change the gradient by up to a quarter, or by 0.04 × 10²¹ V/m² where it is small."]}, "run_times": {"this_property": ["Our DFT code, r²SCAN single point with electric field gradients, 2 runs (5 atoms): 36 s (1,152 k-points) and 56 s (2,592 k-points) on 4 vCPUs (Intel Xeon)."]}}